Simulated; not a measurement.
{"formula": "IrNb3(PO4)6", "space_group": "R3", "property": "band gap under pressure", "method": {"name": "r²SCAN, from cells of slightly less and more volume with the shape and atoms relaxed, at 0 K", "program": "dft", "known_error": "In our tests of r²SCAN on nine mostly stiff crystals without moments, the gap's dE/d ln V was on average 1.0 eV from the measured one and its dE/dP 7 meV per GPa, though a soft crystal's error per GPa can be many times that."}, "notes": ["The slopes leave out spin–orbit coupling, which can change them.", "The remaining notes are on the crystal's structure and ground state.", "In our tests on compounds of Rh, Ir, Pd, Pt or Au with oxygen or a halogen, the gap in r²SCAN was typically 30 to 50% narrower than HSE06's, which may itself be too wide.", "With spin–orbit coupling a gap in r²SCAN is usually too narrow, so it needn't be nearer the real one than the gap without."], "caution": "Some of these results are doubtful; see the notes after them.", "values": {"gap_slope_with_pressure_meV_per_GPa": null, "gap_slope_with_log_volume_eV": null, "least_direct_gap_slope_with_log_volume_eV": -0.38, "hydrostatic_bulk_modulus_GPa": 62.7}, "structure": {"cell": {"a": 8.592, "c": 22.291}, "sites": [["Ir", "3a", 0, 0, 0.002], ["Nb", "3a", 0, 0, 0.2171], ["Nb", "3a", 0, 0, 0.4991], ["Nb", "3a", 0, 0, 0.7138], ["P", "9b", 0.0053, 0.2808, 0.105], ["P", "9b", 0.0067, 0.7179, 0.6079], ["O", "9b", 0.0067, 0.8188, 0.5508], ["O", "9b", 0.0041, 0.8153, 0.2664], ["O", "9b", 0.0565, 0.2152, 0.7605], ["O", "9b", 0.0719, 0.2209, 0.0525], ["O", "9b", 0.1471, 0.4786, 0.1167], ["O", "9b", 0.1587, 0.4743, 0.8297], ["O", "9b", 0.1764, 0.7146, 0.3278], ["O", "9b", 0.188, 0.7354, 0.614]], "relaxed_in": "r²SCAN", "starting_structure": "a guess, made by putting other elements into another crystal's structure, and relaxing or resizing it with learned potentials"}, "ground_state": {"method": "r²SCAN", "program": "dft", "energy_above_hull_meV_per_atom": 0, "band_gap_eV": 1.31, "band_gap_with_spin_orbit_eV": 0.91, "magnetic_order": "none"}, "notes_on_the_results": {"notes": ["With 2% less and more volume (steps of 0.02 in ln V), and the shape and atoms relaxed, the pressure changes by +1.19 and −1.32 GPa, which is a bulk modulus of 62.7 GPa. Each 1% of volume changes a by 0.25% and c by 0.49%.", "The r²SCAN gap changes by −12 meV when squeezed and by −8 meV when stretched. Those make no single slope, as the top of the valence bands moves to another k-point when squeezed. The squeezed side alone gives a dE/d ln V of 0.58 eV and the stretched side −0.40, and neither counts as a result.", "The least direct gap changes by +8 meV when squeezed and by −7 meV when stretched, so its dE/d ln V is −0.38 eV and its dE/dP is 6.1 meV per GPa.", "A slope of under 1 eV in the volume is within the method's error, so even its sign is unsure."]}, "run_times": {"this_property": ["r²SCAN relaxation in a fixed cell, 7 runs (34 atoms, 98 k-points): from 32 s (4 steps) to 69 s (7 steps) on 16 vCPUs (AMD EPYC), summing to 5.3 min.", "r²SCAN single point with band energies, 3 runs (34 atoms, 25 k-points, bands at 32 k-points): 17 to 19 s each on 16 vCPUs (AMD EPYC), summing to 54 s.", "Together these used 99 vCPU-minutes."]}}